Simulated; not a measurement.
{"formula": "Pt3IrTe8", "space_group": "C2/m", "property": "electric field gradients and quadrupole couplings", "method": {"name": "r²SCAN+rVV10", "program": "dft", "known_error": "These runs use's own PAW data, which differ from the ground state's."}, "notes": ["The gradients are for atoms at rest. Vzz is the tensor's principal value of largest size. A coupling is the size of eQVzz/h, for the isotope's tabulated quadrupole moment Q (Stone, IAEA, INDC(NDS)-0833, 2021). A site's number counts its element's sites in the structure's order.", "Spin–orbit coupling is left out, which can move the gradients at and beside Pt, Ir and Te. In our tests it moved some heavy elements' by next to nothing, and Bi's in Bi₂Se₃ by over half."], "structure": {"cell": {"a": 10.624, "b": 8.051, "c": 8.77, "beta": 127.35}, "sites": [["Pt", "2a", 0, 0, 0], ["Pt", "4f", 0.25, 0.25, 0.5], ["Ir", "2b", 0, 0.5, 0], ["Te", "4i", 0.2091, 0, 0.6712], ["Te", "4i", 0.293, 0, 0.3334], ["Te", "8j", 0.0455, 0.2538, 0.8365]], "relaxed_in": "r²SCAN+rVV10", "starting_structure": "a guess, made by putting other elements into another crystal's structure, and relaxing or resizing it with learned potentials"}, "values": {"sites": {"Pt1": {"Vzz_1e21_V_per_m2": 8.97, "asymmetry": 0.04}, "Pt2": {"Vzz_1e21_V_per_m2": 8.93, "asymmetry": 0.3}, "Ir": {"Vzz_1e21_V_per_m2": 11.0, "asymmetry": 0.19, "Vzz_axis": "along a", "isotope": "191Ir", "quadrupole_coupling_size_MHz": 218, "highest_NQR_line_MHz": 109}, "Te1": {"Vzz_1e21_V_per_m2": -13.3, "asymmetry": 0.09}, "Te2": {"Vzz_1e21_V_per_m2": -1.87, "asymmetry": 0.12}, "Te3": {"Vzz_1e21_V_per_m2": -13.6, "asymmetry": 0.14}}}, "ground_state": {"method": "r²SCAN+rVV10", "program": "dft", "energy_above_hull_meV_per_atom": 0, "magnetic_order": "none"}, "notes_on_the_results": {"notes": ["By Löwdin's projections in the DFT code, Ir's d orbitals hold 8.14 electrons, and dxy + dx²−y² − (dxz + dyz)/2 − dz² is −0.01, with z along the axis of Vzz. These counts move charge from anions to cations, so they compare only between sites with like neighbours, and to about 0.03 electron. A positive imbalance makes Vzz more positive, but uneven p orbitals, which aren't counted, often outweigh it.", "The gradient at Pt1 and Pt2 is what is left of large parts that cancel.", "The gradient at Ir is less sure than the known error says.", "At Pt1, Pt2, Te1, Te2 and Te3, a coarser mesh of k-points may change the gradient by up to a quarter, or by 0.04 × 10²¹ V/m² where it is small.", "We haven't compared a gradient at Pt1 and Pt2 with measurement, so the known error doesn't cover it."]}, "run_times": {"this_property": ["r²SCAN+rVV10 single point with electric field gradients (12 atoms, 640 k-points): 66 s on 16 vCPUs (Intel Xeon).", "r²SCAN+rVV10 single point with electric field gradients on a coarser k-mesh as a check (12 atoms, 288 k-points): 90 s on 4 vCPUs (Intel Xeon).", "r²SCAN+rVV10 single point (12 atoms, 288 k-points): 28 s on 16 vCPUs (AMD EPYC).", "Together these used 31 vCPU-minutes."]}}